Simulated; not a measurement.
{"material": "amorphous Si₀.₆Ho₀.₄O₁.₈ on Si", "family": "amorphous insulators on silicon, germanium and other cubic channels", "design": {"channel": "Si", "host": "Si", "guest": "Ho", "share": 0.4, "nitrogen": 0}, "what": "one periodic stack of amorphous Si₀.₆Ho₀.₄O₁.₈ and Si(001), with two interfaces", "formula": "Ho18O97Si115", "method": "A stack is periodic, with two abrupt interfaces on Si(001), and has no native oxide, interlayer, hydrogen or fixed charge. The insulator has just enough extra anions to take the electrons of the faces' cut bonds. The insulator was melted and quenched between the faces by the learned potential PET-MAD, with every mass set to 25 u, under restraints that keep the channel whole, its back bonds free of anions, the anions apart and the film unpolarised. Then r²SCAN relaxed it for up to about eight steps at one k-point, with the channel's inner planes held, and lined up the two sides by the potentials at their atoms. The insulator's edges are medians over 6 cells of the glass alone, which PET-MAD quenched and r²SCAN relaxed. They are from PBE0 with 1/ε∞ of exact exchange, in one snapshot of PET-MAD's zero-point and 300 K vibrations. The channel's edges are HSE06's at r²SCAN's lattice, with the valence edge raised as spin–orbit coupling raises r²SCAN's. The code is our DFT code, but for the channel's lattice and spin–orbit shift and the glass's ε∞, which are VASP's.", "check_against_measurements": {"summary": "This method failed its check, against internal photoemission from one group on 12 channels and photoemission from seven groups on silicon. Between channels, a change in the insulator's conduction edge over the channel's valence edge was 0.68 eV off (root mean square), where 0.5 was allowed and predicting no change gives 0.70. A change of insulator was 0.69 eV off for electrons, against 0.64, and 0.87 for holes, against 0.92. Without silica, both were about twice as far off as predicting no change. Against internal photoemission, the conduction edges of insulators other than silica lay 0.5 eV too low on silicon, on average, and 0.5 eV too high on germanium. Barriers for holes were 0.7 eV too high on average, and Al₂O₃'s and HfO₂'s on silicon 0.9 to 2.3 eV too high. Nine of the alloy channels weren't compared, SiGe among them. The channel's gap, which the barrier for electrons subtracts, is unchecked, as are the density, the permittivity and the bonds.", "properties": {}}, "known_limit": "Where our DFT code holds a lanthanide's 4f shell in the core, it uses pslibrary's PAW files with an added f projector. That projector was set by agreement with VASP, so a repeat in VASP isn't wholly independent.", "caveats": ["The potential feels no long-range field, and it sets where the ions near the interface end up, and so the interface's dipole. Melting eight pairs again in r²SCAN moved their mean barriers by up to 0.7 eV, and the standard errors leave that out.", "A stack has a gap if r²SCAN gives it over 0.3 eV at its one k-point. The others are averaged in, and the mean is unsound if they are the majority.", "The learned potential treated Ho as Y. DFT has Ho with its 4f shell in the core, so the edges leave out any 4f levels.", "By our own rule, a cell is partly crystallised if its cations' strongest Bragg peak is over half a perfect crystal's. Glassy ones have 0.15 to 0.4 of it, and some lie between.", "The hybrid's gaps of these glasses can miss those of real films by about 2 eV either way. Silica's is 9.9 eV against a measured 8.9 (Afanas'ev and Stesmans, 2000)."], "against_photoemission": "This very pair wasn't compared. In the check's Si₀.₆Hf₀.₄O₂ on Si, the insulator's conduction edge over the channel's valence edge is 0.28 eV above one group's measured value, and the barrier for holes is 1.22 eV above one group's measured value. In the check's SiO₂ on Si, the insulator's conduction edge over the channel's valence edge is 0.11 eV below the median of 3 series of measurements (whose values span 0.2 eV), and the barrier for holes is 1.13 eV above the median of 5 series of measurements (whose values span 0.5 eV). This design may miss by another amount.", "this_stack": {"electron_barrier_ev": 1.473, "hole_barrier_ev": 5.124, "r2scan_gap_at_one_k_point_ev": 1.255}, "mean_of_all_stacks": {"electron_barrier_ev": 2.069, "hole_barrier_ev": 4.528, "percent_with_a_gap": 100.0}, "partly_crystallised": false, "strongest_bragg_peak_of_the_cations": 0.157, "mean_atom_of_the_channel_faces": {"bonds_to_insulator_anions": 2.062, "bonds_to_insulator_cations": 0.0, "bonds_along_the_face": 0.0, "share_with_under_four_bonds": 0.0}, "largest_force_left_ev_angstrom": 0.624, "quench_ps": 14.1, "structure_from_learned_potential": {"lattice_angstrom": [[10.88, 0.0, 0.0], [0.0, 10.88, 0.0], [0.0, 0.0, 32.533]], "sites_fractional": [["Si", 0.9731, 0.9895, 0.425], ["Si", 0.2689, 0.2549, 0.4157], ["Si", 0.0128, 0.5333, 0.4114], ["Si", 0.2177, 0.735, 0.4205], ["Si", 0.5106, 0.0325, 0.4186], ["Si", 0.7285, 0.2375, 0.4199], ["Si", 0.4778, 0.4612, 0.4228], ["Si", 0.7733, 0.7739, 0.4173], ["Si", 0.1245, 0.375, 0.3777], ["Si", 0.3784, 0.1286, 0.3715], ["Si", 0.1168, 0.8803, 0.3786], ["Si", 0.3737, 0.6226, 0.3833], ["Si", 0.623, 0.3762, 0.3763], ["Si", 0.8712, 0.1263, 0.3793], ["Si", 0.6217, 0.8805, 0.38], ["Si", 0.8753, 0.6409, 0.371], ["Si", 0.9981, 0.2499, 0.3362], ["Si", 0.248, 0.9976, 0.335], ["Si", 0.005, 0.7591, 0.3319], ["Si", 0.2522, 0.5016, 0.3363], ["Si", 0.505, 0.2529, 0.3322], ["Si", 0.7482, 0.001, 0.3358], ["Si", 0.4975, 0.7489, 0.3383], ["Si", 0.7503, 0.5016, 0.3346], ["Si", 0.125, 0.125, 0.2926], ["Si", 0.375, 0.375, 0.2926], ["Si", 0.125, 0.625, 0.2926], ["Si", 0.375, 0.875, 0.2926], ["Si", 0.625, 0.125, 0.2926], ["Si", 0.875, 0.375, 0.2926], ["Si", 0.625, 0.625, 0.2926], ["Si", 0.875, 0.875, 0.2926], ["Si", 0.0, 0.0, 0.2508], ["Si", 0.25, 0.25, 0.2508], ["Si", 0.0, 0.5, 0.2508], ["Si", 0.25, 0.75, 0.2508], ["Si", 0.5, 0.0, 0.2508], ["Si", 0.75, 0.25, 0.2508], ["Si", 0.5, 0.5, 0.2508], ["Si", 0.75, 0.75, 0.2508], ["Si", 0.125, 0.375, 0.209], ["Si", 0.375, 0.125, 0.209], ["Si", 0.125, 0.875, 0.209], ["Si", 0.375, 0.625, 0.209], ["Si", 0.625, 0.375, 0.209], ["Si", 0.875, 0.125, 0.209], ["Si", 0.625, 0.875, 0.209], ["Si", 0.875, 0.625, 0.209], ["Si", 0.0, 0.25, 0.1672], ["Si", 0.25, 0.0, 0.1672], ["Si", 0.0, 0.75, 0.1672], ["Si", 0.25, 0.5, 0.1672], ["Si", 0.5, 0.25, 0.1672], ["Si", 0.75, 0.0, 0.1672], ["Si", 0.5, 0.75, 0.1672], ["Si", 0.75, 0.5, 0.1672], ["Si", 0.125, 0.125, 0.1254], ["Si", 0.375, 0.375, 0.1254], ["Si", 0.125, 0.625, 0.1254], ["Si", 0.375, 0.875, 0.1254], ["Si", 0.625, 0.125, 0.1254], ["Si", 0.875, 0.375, 0.1254], ["Si", 0.625, 0.625, 0.1254], ["Si", 0.875, 0.875, 0.1254], ["Si", 0.9944, 0.0029, 0.0837], ["Si", 0.2539, 0.2488, 0.0833], ["Si", 0.9993, 0.4991, 0.084], ["Si", 0.2521, 0.7524, 0.0829], ["Si", 0.5022, 0.9925, 0.0808], ["Si", 0.7473, 0.2569, 0.083], ["Si", 0.5022, 0.4968, 0.0828], ["Si", 0.7496, 0.7509, 0.0813], ["Si", 0.1356, 0.3832, 0.0429], ["Si", 0.3745, 0.1198, 0.0402], ["Si", 0.1185, 0.8763, 0.0429], ["Si", 0.381, 0.625, 0.0415], ["Si", 0.6252, 0.3772, 0.0379], ["Si", 0.875, 0.1362, 0.0415], ["Si", 0.6263, 0.8699, 0.034], ["Si", 0.8701, 0.6155, 0.0417], ["Si", 0.0237, 0.2489, 0.002], ["Si", 0.2152, 0.0241, 0.0016], ["Si", 0.0247, 0.7198, 0.0035], ["Si", 0.243, 0.5236, 0.9974], ["Si", 0.5093, 0.2292, 0.9968], ["Si", 0.7284, 0.0375, 0.9998], ["Si", 0.5113, 0.7171, 0.9922], ["Si", 0.7321, 0.514, 0.9857], ["O", 0.1034, 0.1838, 0.7262], ["O", 0.928, 0.3563, 0.724], ["O", 0.9385, 0.613, 0.6115], ["O", 0.2277, 0.9617, 0.9562], ["O", 0.1579, 0.1019, 0.5505], ["O", 0.61, 0.6048, 0.9762], ["O", 0.6946, 0.5929, 0.7175], ["O", 0.0035, 0.3158, 0.9578], ["O", 0.5495, 0.4787, 0.6634], ["O", 0.8967, 0.7018, 0.688], ["O", 0.9725, 0.7714, 0.9604], ["Si", 0.8708, 0.1552, 0.6156], ["Si", 0.4401, 0.8963, 0.5738], ["O", 0.455, 0.2643, 0.6435], ["O", 0.6737, 0.8952, 0.7385], ["Si", 0.6697, 0.7246, 0.5793], ["O", 0.7424, 0.0695, 0.6059], ["Si", 0.823, 0.3512, 0.688], ["O", 0.5753, 0.2719, 0.8713], ["O", 0.1231, 0.6177, 0.4359], ["O", 0.8063, 0.0187, 0.9576], ["O", 0.0039, 0.7812, 0.8346], ["O", 0.0774, 0.3373, 0.8798], ["O", 0.5489, 0.5818, 0.8728], ["O", 0.8271, 0.4737, 0.6576], ["Si", 0.8546, 0.952, 0.9176], ["O", 0.7769, 0.2858, 0.4649], ["Ho", 0.0061, 0.1525, 0.8577], ["O", 0.97, 0.8235, 0.7556], ["O", 0.2682, 0.1369, 0.6699], ["O", 0.3434, 0.3426, 0.8699], ["O", 0.5584, 0.0731, 0.707], ["Si", 0.6046, 0.4813, 0.7097], ["Ho", 0.1754, 0.4288, 0.8291], ["O", 0.7851, 0.9987, 0.8751], ["O", 0.3826, 0.9631, 0.6146], ["O", 0.7335, 0.6123, 0.8072], ["O", 0.6135, 0.1415, 0.4351], ["O", 0.4398, 0.8558, 0.7226], ["O", 0.3567, 0.2128, 0.5258], ["Si", 0.9698, 0.8861, 0.8013], ["Ho", 0.7798, 0.7377, 0.7522], ["O", 0.1242, 0.9659, 0.683], ["O", 0.8869, 0.4347, 0.5258], ["O", 0.8296, 0.2365, 0.6565], ["O", 0.2961, 0.4741, 0.9528], ["O", 0.2767, 0.0243, 0.7441], ["O", 0.8102, 0.813, 0.9159], ["O", 0.3365, 0.8983, 0.5401], ["Si", 0.3375, 0.2677, 0.6766], ["O", 0.0841, 0.6493, 0.5487], ["Si", 0.4441, 0.2595, 0.8456], ["Ho", 0.5347, 0.1529, 0.5039], ["O", 0.0075, 0.6294, 0.8994], ["O", 0.0019, 0.2846, 0.7953], ["O", 0.7047, 0.4101, 0.948], ["Ho", 0.5156, 0.4492, 0.9258], ["O", 0.5933, 0.892, 0.6589], ["O", 0.4973, 0.4755, 0.7433], ["Ho", 0.6897, 0.0966, 0.7612], ["O", 0.7445, 0.8523, 0.5655], ["Si", 0.4544, 0.9795, 0.8366], ["Si", 0.0794, 0.6597, 0.5976], ["Si", 0.6814, 0.6354, 0.8559], ["O", 0.9989, 0.5412, 0.8227], ["O", 0.2452, 0.8193, 0.4593], ["Si", 0.7087, 0.9962, 0.5623], ["Si", 0.5125, 0.3973, 0.6237], ["Ho", 0.8413, 0.4404, 0.7955], ["O", 0.8138, 0.901, 0.804], ["O", 0.657, 0.7849, 0.8517], ["O", 0.2258, 0.7851, 0.7469], ["O", 0.7332, 0.2397, 0.807], ["O", 0.0072, 0.0491, 0.4696], ["Ho", 0.8006, 0.4452, 0.584], ["Si", 0.1883, 0.0747, 0.7088], ["Si", 0.2159, 0.2389, 0.5416], ["Si", 0.9794, 0.2268, 0.7495], ["O", 0.1804, 0.1109, 0.8942], ["O", 0.6921, 0.353, 0.7132], ["Ho", 0.921, 0.2107, 0.5093], ["O", 0.4405, 0.2758, 0.9549], ["O", 0.5254, 0.772, 0.5792], ["Si", 0.2543, 0.4334, 0.6144], ["Ho", 0.7403, 0.5214, 0.4832], ["O", 0.9862, 0.0699, 0.6199], ["Ho", 0.1642, 0.9855, 0.6121], ["O", 0.1171, 0.3118, 0.5114], ["O", 0.7418, 0.0822, 0.5238], ["O", 0.433, 0.7361, 0.9509], ["O", 0.7187, 0.6732, 0.625], ["O", 0.3695, 0.3582, 0.4328], ["O", 0.8791, 0.2504, 0.5775], ["Ho", 0.8929, 0.4183, 0.9104], ["Si", 0.7197, 0.276, 0.8552], ["O", 0.0297, 0.0154, 0.8096], ["Si", 0.7138, 0.9149, 0.8418], ["O", 0.455, 0.9058, 0.8777], ["O", 0.5536, 0.0069, 0.5625], ["O", 0.4028, 0.1183, 0.8403], ["O", 0.83, 0.2271, 0.8843], ["Ho", 0.2407, 0.996, 0.4891], ["O", 0.1957, 0.8553, 0.8869], ["O", 0.6207, 0.3587, 0.5937], ["O", 0.7276, 0.6947, 0.4554], ["O", 0.2103, 0.3272, 0.5831], ["O", 0.2027, 0.6204, 0.8521], ["O", 0.2704, 0.4245, 0.7726], ["Si", 0.5641, 0.919, 0.706], ["Ho", 0.2154, 0.2869, 0.9288], ["Si", 0.8404, 0.6279, 0.6504], ["O", 0.1091, 0.7869, 0.6217], ["O", 0.5558, 0.4743, 0.4646], ["O", 0.4501, 0.0158, 0.4651], ["O", 0.2525, 0.3793, 0.6612], ["O", 0.8698, 0.1323, 0.7421], ["O", 0.6168, 0.1285, 0.9854], ["O", 0.7588, 0.4197, 0.8542], ["Ho", 0.0849, 0.7831, 0.702], ["O", 0.3859, 0.9007, 0.8007], ["Ho", 0.356, 0.7435, 0.8902], ["O", 0.6033, 0.0001, 0.8207], ["Si", 0.3289, 0.8859, 0.7548], ["O", 0.3962, 0.4652, 0.6024], ["O", 0.933, 0.4958, 0.4517], ["Ho", 0.5466, 0.0702, 0.6382], ["Si", 0.887, 0.6876, 0.9259], ["Si", 0.1558, 0.9724, 0.9121], ["O", 0.1363, 0.1505, 0.987], ["O", 0.1344, 0.6243, 0.9892], ["Si", 0.4003, 0.3737, 0.7604], ["O", 0.7013, 0.6084, 0.5496], ["O", 0.8572, 0.571, 0.9586], ["O", 0.8732, 0.878, 0.4322], ["O", 0.999, 0.9868, 0.9097], ["Ho", 0.0633, 0.5071, 0.5039], ["O", 0.7899, 0.6134, 0.8895], ["O", 0.3867, 0.2759, 0.7223], ["O", 0.1704, 0.5536, 0.6166], ["O", 0.2278, 0.1561, 0.4488], ["Si", 0.0561, 0.6532, 0.8525], ["O", 0.4694, 0.3049, 0.7985]]}, "structure_after_r2scan": {"lattice_angstrom": [[10.88, 0.0, 0.0], [0.0, 10.88, 0.0], [0.0, 0.0, 32.533]], "sites_fractional": [["Si", 0.9701, 0.9936, 0.4242], ["Si", 0.2739, 0.2506, 0.4179], ["Si", 0.0159, 0.5309, 0.4102], ["Si", 0.2192, 0.7361, 0.4214], ["Si", 0.5157, 0.0269, 0.4173], ["Si", 0.7299, 0.2402, 0.418], ["Si", 0.4796, 0.4605, 0.4233], ["Si", 0.7793, 0.7727, 0.4181], ["Si", 0.1283, 0.3716, 0.3789], ["Si", 0.3782, 0.1256, 0.3723], ["Si", 0.1168, 0.8818, 0.3801], ["Si", 0.3735, 0.622, 0.3844], ["Si", 0.6229, 0.3796, 0.3759], ["Si", 0.8724, 0.1278, 0.3781], ["Si", 0.6251, 0.8748, 0.3802], ["Si", 0.8782, 0.6409, 0.3711], ["Si", 0.0004, 0.2511, 0.3358], ["Si", 0.2472, 0.9966, 0.3351], ["Si", 0.0067, 0.7608, 0.3322], ["Si", 0.253, 0.5007, 0.3367], ["Si", 0.5046, 0.2515, 0.3326], ["Si", 0.7474, 0.0004, 0.3356], ["Si", 0.4973, 0.747, 0.3381], ["Si", 0.7516, 0.5031, 0.3344], ["Si", 0.125, 0.125, 0.2926], ["Si", 0.375, 0.375, 0.2926], ["Si", 0.125, 0.625, 0.2926], ["Si", 0.375, 0.875, 0.2926], ["Si", 0.625, 0.125, 0.2926], ["Si", 0.875, 0.375, 0.2926], ["Si", 0.625, 0.625, 0.2926], ["Si", 0.875, 0.875, 0.2926], ["Si", 0.0, 0.0, 0.2508], ["Si", 0.25, 0.25, 0.2508], ["Si", 0.0, 0.5, 0.2508], ["Si", 0.25, 0.75, 0.2508], ["Si", 0.5, 0.0, 0.2508], ["Si", 0.75, 0.25, 0.2508], ["Si", 0.5, 0.5, 0.2508], ["Si", 0.75, 0.75, 0.2508], ["Si", 0.125, 0.375, 0.209], ["Si", 0.375, 0.125, 0.209], ["Si", 0.125, 0.875, 0.209], ["Si", 0.375, 0.625, 0.209], ["Si", 0.625, 0.375, 0.209], ["Si", 0.875, 0.125, 0.209], ["Si", 0.625, 0.875, 0.209], ["Si", 0.875, 0.625, 0.209], ["Si", 0.0, 0.25, 0.1672], ["Si", 0.25, 0.0, 0.1672], ["Si", 0.0, 0.75, 0.1672], ["Si", 0.25, 0.5, 0.1672], ["Si", 0.5, 0.25, 0.1672], ["Si", 0.75, 0.0, 0.1672], ["Si", 0.5, 0.75, 0.1672], ["Si", 0.75, 0.5, 0.1672], ["Si", 0.125, 0.125, 0.1254], ["Si", 0.375, 0.375, 0.1254], ["Si", 0.125, 0.625, 0.1254], ["Si", 0.375, 0.875, 0.1254], ["Si", 0.625, 0.125, 0.1254], ["Si", 0.875, 0.375, 0.1254], ["Si", 0.625, 0.625, 0.1254], ["Si", 0.875, 0.875, 0.1254], ["Si", 0.9942, 0.0026, 0.0839], ["Si", 0.2543, 0.2474, 0.0832], ["Si", 0.9994, 0.4992, 0.0844], ["Si", 0.2523, 0.7511, 0.0831], ["Si", 0.5009, 0.9933, 0.081], ["Si", 0.7488, 0.2538, 0.0831], ["Si", 0.5042, 0.4948, 0.0832], ["Si", 0.7493, 0.7497, 0.0815], ["Si", 0.1322, 0.3798, 0.0435], ["Si", 0.3754, 0.1199, 0.0394], ["Si", 0.1169, 0.875, 0.0435], ["Si", 0.3789, 0.6198, 0.042], ["Si", 0.6273, 0.374, 0.0386], ["Si", 0.874, 0.1318, 0.0405], ["Si", 0.6221, 0.8681, 0.0345], ["Si", 0.8708, 0.6153, 0.0421], ["Si", 0.0237, 0.2457, 0.0019], ["Si", 0.2144, 0.0221, 0.0028], ["Si", 0.0239, 0.7183, 0.0045], ["Si", 0.2381, 0.5177, 0.9984], ["Si", 0.5132, 0.2308, 0.9973], ["Si", 0.7248, 0.0318, 1.0], ["Si", 0.5134, 0.708, 0.9937], ["Si", 0.7432, 0.5074, 0.9902], ["O", 0.1246, 0.1737, 0.7259], ["O", 0.9433, 0.3372, 0.7232], ["O", 0.9653, 0.5979, 0.6127], ["O", 0.2225, 0.9547, 0.9577], ["O", 0.1948, 0.102, 0.5478], ["O", 0.6212, 0.6029, 0.9804], ["O", 0.7526, 0.528, 0.7327], ["O", 0.0043, 0.3106, 0.9571], ["O", 0.5835, 0.481, 0.6687], ["O", 0.9052, 0.6878, 0.6887], ["O", 0.9723, 0.7645, 0.9603], ["Si", 0.8942, 0.1441, 0.61], ["Si", 0.4579, 0.889, 0.5778], ["O", 0.4814, 0.2681, 0.6463], ["O", 0.6955, 0.8661, 0.7347], ["Si", 0.687, 0.7171, 0.5785], ["O", 0.7601, 0.0656, 0.6036], ["Si", 0.8471, 0.33, 0.6848], ["O", 0.5803, 0.2367, 0.8681], ["O", 0.1223, 0.6185, 0.4368], ["O", 0.796, 0.9953, 0.9576], ["O", 0.008, 0.7653, 0.8325], ["O", 0.0801, 0.3301, 0.8792], ["O", 0.5545, 0.5615, 0.8735], ["O", 0.8493, 0.4584, 0.657], ["Si", 0.8511, 0.9411, 0.9166], ["O", 0.7613, 0.2802, 0.4669], ["Ho", 0.0098, 0.1483, 0.8582], ["O", 0.9811, 0.8182, 0.7549], ["O", 0.2829, 0.1435, 0.6651], ["O", 0.3397, 0.3144, 0.8663], ["O", 0.5858, 0.0554, 0.7069], ["Si", 0.64, 0.4476, 0.7138], ["Ho", 0.1806, 0.4128, 0.8271], ["O", 0.7744, 0.9881, 0.8752], ["O", 0.4062, 0.9591, 0.6191], ["O", 0.7424, 0.6012, 0.8092], ["O", 0.6163, 0.1404, 0.4307], ["O", 0.4635, 0.8387, 0.716], ["O", 0.3874, 0.2194, 0.5223], ["Si", 0.9771, 0.8769, 0.8013], ["Ho", 0.8006, 0.7157, 0.7538], ["O", 0.1365, 0.9695, 0.6761], ["O", 0.8991, 0.4291, 0.5228], ["O", 0.872, 0.2173, 0.6539], ["O", 0.2858, 0.4685, 0.9531], ["O", 0.3012, 0.0124, 0.7343], ["O", 0.823, 0.7988, 0.9103], ["O", 0.3408, 0.8894, 0.5485], ["Si", 0.354, 0.2713, 0.6747], ["O", 0.0855, 0.6461, 0.5455], ["Si", 0.4459, 0.2314, 0.8448], ["Ho", 0.5642, 0.1661, 0.4973], ["O", 0.0103, 0.6167, 0.8982], ["O", 0.0206, 0.2726, 0.7947], ["O", 0.7073, 0.4082, 0.9503], ["Ho", 0.5209, 0.4698, 0.9337], ["O", 0.6246, 0.8892, 0.6544], ["O", 0.5322, 0.4451, 0.747], ["Ho", 0.7151, 0.0687, 0.7608], ["O", 0.7591, 0.8459, 0.5647], ["Si", 0.4531, 0.9529, 0.8308], ["Si", 0.0985, 0.6541, 0.5941], ["Si", 0.6845, 0.6189, 0.8568], ["O", 0.0034, 0.5276, 0.82], ["O", 0.2532, 0.8171, 0.4611], ["Si", 0.72, 0.9897, 0.5608], ["Si", 0.5442, 0.4013, 0.6282], ["Ho", 0.8431, 0.4309, 0.7933], ["O", 0.8194, 0.8884, 0.8043], ["O", 0.6598, 0.768, 0.8524], ["O", 0.2395, 0.776, 0.7343], ["O", 0.7481, 0.214, 0.8059], ["O", 0.9955, 0.0661, 0.4673], ["Ho", 0.8244, 0.4447, 0.5817], ["Si", 0.207, 0.0724, 0.7025], ["Si", 0.2459, 0.2413, 0.5382], ["Si", 0.9986, 0.2122, 0.7491], ["O", 0.1783, 0.103, 0.8955], ["O", 0.7096, 0.3123, 0.7053], ["Ho", 0.926, 0.2161, 0.5057], ["O", 0.4484, 0.2868, 0.9559], ["O", 0.5422, 0.7626, 0.5808], ["Si", 0.2872, 0.4354, 0.6113], ["Ho", 0.7455, 0.518, 0.4818], ["O", 0.0058, 0.0526, 0.6085], ["Ho", 0.19, 0.9766, 0.6044], ["O", 0.1385, 0.3178, 0.5124], ["O", 0.7487, 0.0787, 0.5227], ["O", 0.4401, 0.701, 0.9494], ["O", 0.7427, 0.6587, 0.6231], ["O", 0.3735, 0.3557, 0.4346], ["O", 0.8964, 0.2476, 0.5744], ["Ho", 0.8841, 0.4056, 0.9111], ["Si", 0.7231, 0.2549, 0.8534], ["O", 0.0359, 0.0042, 0.8125], ["Si", 0.7144, 0.8976, 0.8415], ["O", 0.4445, 0.8701, 0.8702], ["O", 0.5671, 0.9977, 0.565], ["O", 0.4015, 0.0901, 0.8385], ["O", 0.8328, 0.2136, 0.8847], ["Ho", 0.2763, 0.9912, 0.4902], ["O", 0.1869, 0.8449, 0.8898], ["O", 0.6532, 0.3597, 0.5991], ["O", 0.7371, 0.6926, 0.4569], ["O", 0.2516, 0.3225, 0.5818], ["O", 0.2041, 0.6051, 0.852], ["O", 0.2957, 0.4269, 0.7751], ["Si", 0.5903, 0.9024, 0.7017], ["Ho", 0.2158, 0.2847, 0.9276], ["Si", 0.8621, 0.612, 0.6496], ["O", 0.1243, 0.7811, 0.6189], ["O", 0.5597, 0.4729, 0.4651], ["O", 0.4698, 0.0129, 0.4664], ["O", 0.2753, 0.387, 0.6591], ["O", 0.8941, 0.111, 0.7427], ["O", 0.6178, 0.1271, 0.9849], ["O", 0.7591, 0.4004, 0.8514], ["Ho", 0.0866, 0.7914, 0.6963], ["O", 0.3895, 0.8823, 0.7923], ["Ho", 0.3395, 0.7263, 0.8923], ["O", 0.6038, 0.9749, 0.8175], ["Si", 0.3459, 0.8717, 0.7448], ["O", 0.432, 0.4711, 0.6053], ["O", 0.9364, 0.4851, 0.4502], ["Ho", 0.5696, 0.0698, 0.6378], ["Si", 0.8931, 0.6745, 0.9259], ["Si", 0.15, 0.9661, 0.9137], ["O", 0.1377, 0.1487, 0.9874], ["O", 0.1361, 0.6252, 0.9909], ["Si", 0.4168, 0.3594, 0.7616], ["O", 0.7174, 0.6015, 0.5485], ["O", 0.8658, 0.5606, 0.9593], ["O", 0.8744, 0.88, 0.434], ["O", 0.9937, 0.9853, 0.9102], ["Ho", 0.0729, 0.5051, 0.5003], ["O", 0.7906, 0.5938, 0.8911], ["O", 0.3909, 0.2712, 0.7218], ["O", 0.2012, 0.5533, 0.6086], ["O", 0.2389, 0.1523, 0.4528], ["Si", 0.0571, 0.6371, 0.8511], ["O", 0.4743, 0.2753, 0.7978]]}, "definitions": "The barrier for holes is the channel's valence edge less the insulator's, and that for electrons is the insulator's conduction edge less the channel's. By our own rule, the glass's valence edge passes over one filled level for every 20 anions, which in oxides usually puts it 0.2 to 0.7 eV under the highest, and with nitrogen can put it further. Its conduction edge passes over up to as many empty levels that are spread over fewer than ten atoms.", "run_times": ["r²SCAN and HSE06 on the channel's crystal in our DFT code (8 atoms): 26 s on 16 vCPUs (Intel Xeon).", "melt, quench and vibrations of the glass with PET-MAD, 6 runs (112 atoms): 2,403 to 2,603 s each on 4 vCPUs (AMD EPYC).", "r²SCAN relaxation of the glass in our DFT code, 6 runs (112 atoms): 119 to 552 s each on 16 vCPUs (AMD EPYC, Intel Xeon).", "levels of the glass in our DFT code, once with HSE06 and twice with dielectric-dependent PBE0, 6 runs (112 atoms): 223 to 451 s each on 16 vCPUs (AMD EPYC, Intel Xeon).", "melt and quench of the insulator on the channel with PET-MAD, 10 runs (230 atoms): 1,124 to 1,231 s each on 16 vCPUs (AMD EPYC).", "r²SCAN relaxation of the stack in our DFT code, 10 runs (230 atoms): 161 to 408 s each on 16 vCPUs (AMD EPYC, Intel Xeon)."]}